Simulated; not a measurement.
{"formula": "Ba2ZrS4", "space_group": "I4/mmm", "property": "point defect", "of": {"defect": "Cl on S's site", "site": ["S", "4e", 0, 0, 0.1636]}, "method": {"name": "r²SCAN+rVV10 supercell at one k-point, searched from several starting structures in PBEsol, corrected for its size, and set against HSE06's band edges", "program": "VASP 6.6.1, with our DFT code for the band edges and the permittivity, and pydefect 0.10.1 for the correction", "known_error": "Twenty donors' levels were 0.15 eV from measured ones on average, but the seven deeper than 0.1 eV were 0.4 off and the worst 1.4; formation energies were 0.5 eV off for Schottky and Frenkel pairs, nearly all in halides, and a like calculation of neutral oxygen vacancies was 0.8 eV off."}, "notes": ["Only the nearest neighbours are listed, so longer bonds may be left out."], "caution": "Some of these results are doubtful; see the notes after them.", "structure": {"cell": {"a": 4.959, "c": 15.761}, "sites": [["Ba", "4e", 0, 0, 0.3582], ["Zr", "2a", 0, 0, 0], ["S", "4c", 0, 0.5, 0], ["S", "4e", 0, 0, 0.1636]], "relaxed_in": "r²SCAN+rVV10", "starting_structure": "a calculated one from the Materials Project"}, "values": {"stable_charges": null, "transition_levels": null, "formation_energy_with_fermi_level_at_valence_band_top_eV": null, "formation_energy_with_fermi_level_in_mid_gap_eV": null}, "ground_state": {"method": "r²SCAN+rVV10", "program": "our DFT code", "energy_above_hull_meV_per_atom": 0, "magnetic_order": "none"}, "notes_on_the_results": {"notes": ["Charges from +1 to −1 were calculated, in a supercell of 56 atoms whose images lie 9.9 Å apart. There, at one mean-value k-point, away from Γ, VASP relaxed ten defect structures with PBEsol, and then, with r²SCAN+rVV10, the best at each charge that the defect held. A relaxation stops, often at its first step in the second functional, once it is predicted to gain under 4 meV more in the first or 8 meV in the second, and that gain is counted. One that runs out of steps may have up to 50 meV left. The size correction (after Kumagai and Oba) uses a static permittivity of 17 to 47 by axis. Of two sites it is on the one that is lowest at a charge of +1, by 0.80 eV in PBEsol. Its other charges were started only there, and on another site its levels may differ.", "The band edges are HSE06's, by our DFT code, 1.4 eV apart. Aligned by the mean electrostatic potential, HSE06's valence-band top lies 0.35 eV below r²SCAN+rVV10's, and its conduction-band bottom 0.12 eV above r²SCAN+rVV10's, whose gap is 0.89 eV with the supercell's settings. Unless it is said below, a deep level stays put while those edges move, so its depth changes by that edge's shift.", "The defect's levels aren't settled, since the perfect crystal itself gains by the distortion that the defect sets off.", "What follows is what came out all the same, and none of it is settled. Started from the distortion around one of the defect's states, the perfect supercell falls by 0.10 eV in PBEsol, and each state's energy may hold a gain of that kind. As the Fermi level rises through the gap, the defect's charge goes from +1 to 0. (+1/0) is shallow: no deeper state of its electron was found, and a hydrogen-like model with a calculated band mass of 0.29 free-electron masses binds it by under 0.01 eV.", "At a charge of +1, it has 1 Zr at 2.94 Å, 5 Ba at 3.07 to 3.91 Å and 4 S at 3.57 Å, where S had 1 Zr at 2.58 Å, 5 Ba at 3.07 to 3.52 Å and 4 S at 3.58 Å, and lies 0.3 Å off the site.", "Formation energy, not settled: −1.04 eV with the Fermi level in mid-gap (−1.72 eV at the valence-band top and −0.37 eV at the conduction-band bottom), under the conditions of growth that favour the defect most, with chemical potentials, counted from the elements at 0 K, of −3.10 eV for Cl and −2.04 eV for S, in equilibrium with solid BaCl₂ from the Materials Project and solid Ba₃Zr₂S₆ (structure by analogy). Where the energy is below zero, the defect would form until it had moved the Fermi level.", "At a charge of −1 the extra electrons spread widely from each of the search's usual starting structures that settled in PBEsol, whose conduction band lies too low. So three distorted starting structures were relaxed again at a k-point where that band lies 0.94 eV higher. None gave a settled structure with those electrons localised in the gap. A DX centre isn't ruled out.", "The remaining notes are on the crystal's structure and ground state.", "At its size, the gap in r²SCAN+rVV10 is typically 20 to 40% too narrow, by our tests, and can be under half the real one."]}, "run_times": {"this_property": ["Our DFT code, r²SCAN single point, 2 runs (7 atoms): 6 s (75 k-points) and 11 s (243 k-points) on 4 vCPUs (AMD EPYC).", "Our DFT code, r²SCAN single point with band energies, 3 runs (7 atoms, 147 k-points): from 7 s (bands at 4 k-points) to 12 s (bands at 66 k-points) on 4 vCPUs (AMD EPYC), summing to 28 s.", "Our DFT code, HSE06 single point with band energies (7 atoms, 72 k-points, bands at 1 k-point): 32 s on 16 vCPUs (AMD EPYC).", "Our DFT code, r²SCAN DFPT Γ-point phonons, permittivity and Born charges with their ground state (7 atoms, 147 k-points, 1,176-point k-mesh for the density and further k-points of its own for the field's response): 52 s on 16 vCPUs (AMD EPYC).", "Our DFT code, r²SCAN DFPT Γ-point phonons with their ground state (7 atoms, 512 k-points): 44 s on 16 vCPUs (AMD EPYC).", "pydefect, finite-size charge corrections, 11 runs: 2 to 3 s each on 4 vCPUs (AMD EPYC), summing to 29 s.", "Its runs, timed or not, include those on the perfect crystal, and any on an element, but not those behind its hull of competing phases."]}}